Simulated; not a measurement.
{"formula": "Ca2YMg5", "space_group": "I4/mmm", "property": "orbital make-up of the electronic states", "method": {"name": "r²SCAN, with Löwdin's projections of the states", "program": "our DFT code", "known_error": "In our tests on 61 crystals, our DFT code and VASP agreed within 0.05 eV on a centre and 1 point on a share nine times in ten, but another choice of orbitals often changes a share by 10 to 60% of itself, and typically moves a centre by 0.1 eV, or by 0.3 for an early metal's d and 0.7 for a metal's p."}, "notes": ["Our DFT code projects the states on free atoms' orbitals, made orthogonal by Löwdin's method, and our own script averages over energy, so counts and shares are approximate.", "A shell's centre is the mean energy of the middle 80% of its filled states, over all its element's atoms, and its marks are the means around their 10% and 90% points. Its count includes its share of the bonds, so a formally empty shell has one too.", "Energies are from the Fermi level, and states are counted down to −17 eV. A shell may have gaps between its marks, so its centre is a mean and needn't be a level. Weight in a distant band can pull a mark far out, and the centre too.", "Densities of states are of both spins, and are converged to about 5%, except beside narrow peaks and in dips. Those at the Fermi level are averaged over about 0.1 eV, so beside a steep edge they take in its tail.", "The empty d shell of Ca is projected on for the shares, and not for the counts.", "The d shells of Ca and Y are wide enough to take in part of the neighbours' states, so their weight in the filled states and at the Fermi level can be too high."], "caution": "Some of these results are doubtful; see the notes after them.", "structure": {"cell": {"a": 5.358, "c": 15.521}, "sites": [["Ca", "4e", 0, 0, 0.254], ["Y", "2a", 0, 0, 0], ["Mg", "2b", 0, 0, 0.5], ["Mg", "8g", 0, 0.5, 0.1143]], "relaxed_in": "r²SCAN", "starting_structure": "a calculated one from the Alexandria database"}, "values": {"filled_shells": {"Y 4d": {"electrons_per_atom": 3.0, "centre_eV": -1.07, "lower_mark_eV": -2.8, "upper_mark_eV": -0.2}}, "states_at_the_fermi_level_per_eV_per_atom": 0.7, "mean_states_per_eV_per_atom_in_ranges_from_the_fermi_level": {"−1.5 to 0 eV": 0.62, "−0.3 to 0 eV": 0.75, "0 to 0.3 eV": 0.57, "0 to 1.5 eV": 0.58}, "shares_at_the_fermi_level_percent": {"Y 4d": 30, "Ca 3d": 30, "the rest": 40}, "states_at_the_fermi_level_per_eV_per_atom_of_its_element": {"Ca 3d": 0.84, "Y 4d": 1.7}}, "ground_state": {"method": "r²SCAN", "program": "our DFT code", "energy_above_hull_meV_per_atom": 62, "magnetic_order": "none"}, "notes_on_the_results": {"notes": ["Within 1.5 eV of the Fermi level the density of states, per eV and atom and averaged over about 0.1 eV, is highest (0.88) at −0.40 eV. It stays above half of that from −1.23 to +0.28 eV. Within 1.5 eV of the Fermi level it is lowest (0.40) at +0.40 eV.", "The rest of the states lies in shells that aren't named, such as most elements' outer s, or in no orbital, as between the atoms. At the Fermi level it is so large that the named shells are a poor description. Most metals' empty p shells aren't projected on, so their neighbours' counts and shares take in part of that weight."]}, "run_times": {"this_property": ["Our DFT code, r²SCAN single point with density of states, 2 runs (8 atoms, 7×7×7 k-mesh, 13×13×13 k-mesh for the density of states): 14 to 16 s each on 16 vCPUs (AMD EPYC).", "Of these, the runs added for the analysis of the shells (methods run: r²SCAN) used 3.7 vCPU-minutes.", "Of these, the runs added for the analysis of the Fermi level (methods run: r²SCAN) used 4.3 vCPU-minutes.", "A calculation may also rest on runs that weren't added for it."]}}